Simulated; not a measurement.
{"formula": "TaV2O6", "space_group": "P1", "property": "effective masses", "method": {"name": "r²SCAN+U without spin–orbit coupling or phonons, as the bare bands' conductivity masses, averaged over each edge's carriers at 300 K", "program": "The DFT code and BoltzTraP2 26.3.1"}, "notes": ["A carrier's mass is the harmonic mean over directions.", "The distance to the next band is the least at one k-point, among the states within 0.1 eV of the edge.", "The moments are held in their order, which a real crystal may have lost at 300 K. Another order, even of nearly the same energy, can halve or double a heavy mass.", "Values are capped at 50 mₑ. A heavier mass is only rough, and the interpolation's noise can make it far too light.", "These masses can depend strongly on the U, and with the same U two codes differed by a quarter in one of our tests. Real carriers in such a crystal may hop as small polarons, which are left out.", "The remaining notes are on the crystal's structure and ground state.", "In our tests on oxides, the gap in r²SCAN with a U missed measured ones by 0.5 eV on average, and was about as often too wide as too narrow.", "r²SCAN+U can choose the wrong magnetic order, or give one to a crystal that really has none."], "caution": "Some of these results are doubtful; see the notes after them.", "values": {"electron_mass_mₑ": 4.5, "electron_masses_by_direction_mₑ": {"at 5° from a": 1.9, "at 12° from the normal to the ac plane": 11, "at 9° from the normal to the ab plane": 19}, "electron_density_of_states_mass_mₑ": 5.5, "effective_density_of_conduction_states_at_300_K_per_cm3": 3.2e+20, "distance_to_the_next_conduction_band_of_its_spin_eV": 0.2, "hole_mass_mₑ": 23, "hole_masses_by_direction_mₑ": {"at 30° from [1−11]": 12, "at 8° from [10−1]": 32, "at 19° from b": "over 50"}, "hole_density_of_states_mass_mₑ": 20, "effective_density_of_valence_states_at_300_K_per_cm3": 2.2e+21, "distance_to_the_next_valence_band_of_its_spin_eV": 0.01}, "structure": {"cell": {"a": 3.708, "b": 5.089, "c": 6.14, "alpha": 68.16, "beta": 79.1, "gamma": 73.69}, "sites": [["Ta", "1a", 0, 0, 0], ["V", "1a", 0.3345, 0.2139, 0.3706], ["V", "1a", 0.9623, 0.6925, 0.5636], ["O", "1a", 0.1171, 0.277, 0.6828], ["O", "1a", 0.1724, 0.6302, 0.2612], ["O", "1a", 0.4692, 0.1346, 0.052], ["O", "1a", 0.4871, 0.7583, 0.5433], ["O", "1a", 0.8872, 0.1132, 0.3366], ["O", "1a", 0.9274, 0.7621, 0.8555]], "relaxed_in": "r²SCAN+U (U = 1 eV on V)", "starting_structure": "a calculated one from the Alexandria database"}, "ground_state": {"method": "r²SCAN+U", "program": "dft", "energy_above_hull_meV_per_atom": 87, "magnetic_order": "antiferromagnetic"}, "notes_on_the_results": {"notes": ["Holes: 12.2 mₑ at 30° from [1−11], 31.6 at 8° from [10−1] and 53 at 19° from b, with a harmonic mean of 22.7. Their density-of-states mass, with all bands and valleys, is 19.6 mₑ. At the edge's own wavevector, the next band of its spin lies 0.26 eV lower. Among the states within 0.1 eV of the edge, that vertical distance falls to about 0.01 eV.", "The gap of these bands, 1.15 eV, is well under HSE06's, 2.49, but HSE06 can overstate the gaps of such compounds, so either may be the nearer.", "The magnetic cell is twice as large as the crystal's primitive cell. That folds the bands, so the next band can be the same one, brought from another wavevector.", "The remaining notes are on the crystal's structure and ground state.", "Another structure of this formula, one from Alexandria in space group Pmn2_1, lies 75 meV per atom below the crystal."], "on_the_method": {"known_error": "We have no test on magnets or on bands as narrow as its electrons' and holes', whose masses depend strongly on the functional and the U, and whose real carriers often hop as small polarons."}}, "run_times": {"this_property": ["r²SCAN+U single point with band energies, 6 runs (18 atoms, 240 k-points, spin-polarised): from 33 s (bands at 1 k-point) to 86 s (bands at 320 k-points) on 16 vCPUs (AMD EPYC), summing to 6.0 min.", "BoltzTraP2, band interpolation and Boltzmann transport (18 atoms, 10 bands, 439 irreducible k-points): 12 s on 4 vCPUs (AMD EPYC).", "Together these used 98 vCPU-minutes."]}}